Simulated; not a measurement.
{"formula": "Sc5TiZn4", "space_group": "P4/mmm", "property": "altermagnetism and spin splitting", "method": {"name": "r²SCAN", "program": "dft", "known_error": "Its classing of a given order agreed with a second analysis for all 137 antiferromagnets in our tests, so it is as sure as the calculated order and structure."}, "notes": ["In the calculated order, spins are opposed in all of the Ti–Ti pairs at 3.29 Å and in none at 4.66 Å. The real crystal's pattern can be another.", "The remaining notes are on the crystal's structure and ground state.", "r²SCAN can give a metal moments that are too large, or that the real one lacks, and can choose the wrong order."], "values": {"is_altermagnet": false, "largest_spin_moment_within_a_sphere_μB": 1.29}, "structure": {"cell": {"a": 3.293, "c": 17.582}, "sites": [["Sc", "1a", 0, 0, 0], ["Sc", "2g", 0, 0, 0.1918], ["Sc", "2g", 0, 0, 0.3869], ["Ti", "1d", 0.5, 0.5, 0.5], ["Zn", "2h", 0.5, 0.5, 0.0956], ["Zn", "2h", 0.5, 0.5, 0.29]], "relaxed_in": "r²SCAN", "starting_structure": "a calculated one from the Alexandria database"}, "ground_state": {"method": "r²SCAN", "program": "dft", "energy_above_hull_meV_per_atom": 32, "magnetic_order": "antiferromagnetic"}, "notes_on_the_results": {"notes": ["It isn't an altermagnet, since a translation takes one spin's atoms to the other's, which makes the two spins' bands the same at every k-point. None of the orders that were searched is one."]}}